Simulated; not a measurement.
{"formula": "BaNiF4", "space_group": "Cmc2_1", "property": "relaxed structure and ground state", "method": {"name": "r²SCAN0", "program": "dft", "in_general": "The crystal is relaxed with density functional theory in a plane-wave PAW code, using r²SCAN0, a hybrid of r²SCAN with a quarter of exact exchange, with spin. DFT starts from a learned potential's guess (PET-MAD or PET-OMat) where that lies near the starting structure, and from the starting structure too where the guess goes far. A few collinear magnetic orders are tried wherever a moment survives, and the relaxation keeps the starting symmetry unless such an order lowers it. All this is at 0 K, for perfectly ordered crystals, without zero-point energy, spin–orbit coupling, a Hubbard U or long-range dispersion forces. Here r²SCAN relaxes each crystal first and searches its magnetic orders. r²SCAN0 then relaxes it again on a coarser k-mesh, and its energy is corrected to the usual mesh by the change that r²SCAN shows between the two. In HSE06, where we tested it, that leaves an error of about 2 meV per atom in an insulator, and up to 20 in a metal. Where both functionals give a crystal no moments and a gap of over 0.15 eV, and r²SCAN shows that the coarser mesh displaces its structure, that is corrected in the same way.", "caveats": ["Elemental Ni's magnetic order and energy are in doubt, since its d orbitals have several states. In our tests in HSE06, a ferromagnet of lower symmetry lay 0.05 eV per atom below the cubic one that was compared."]}, "notes": ["Elemental Ni's magnetic order and energy are in doubt, since its d orbitals have several states. In our tests in HSE06, a ferromagnet of lower symmetry lay 0.05 eV per atom below the cubic one that was compared."], "structure": {"cell": {"a": 4.141, "b": 14.427, "c": 5.781}, "sites": [["Ba", "4a", 0, 0.146, 0], ["Ni", "4a", 0, 0.412, 0.0376], ["F", "4a", 0, 0.0814, 0.5419], ["F", "4a", 0, 0.3021, 0.2373], ["F", "4a", 0, 0.3319, 0.7671], ["F", "4a", 0, 0.4753, 0.3473]], "relaxed_in": "r²SCAN0", "starting_structure": "a measured one from the Crystallography Open Database", "before_relaxation": {"space_group": "Cmc2_1", "cell": {"a": 4.159, "b": 14.492, "c": 5.808}, "sites": [["Ba", "4a", 0, 0.1458, 0], ["Ni", "4a", 0, 0.4122, 0.0363], ["F", "4a", 0, 0.0798, 0.5411], ["F", "4a", 0, 0.302, 0.2384], ["F", "4a", 0, 0.3329, 0.7665], ["F", "4a", 0, 0.4757, 0.3497]]}}, "values": {"volume_Å3_per_atom": 14.39, "density_g_per_cm3": 5.23, "formation_energy_eV_per_atom": -3.595, "band_gap_eV": 8.23, "least_direct_gap_eV": 8.23, "magnetic_order": "antiferromagnetic", "net_spin_moment_μB_per_formula_unit": 0.0, "largest_atomic_spin_moment_μB": 1.77}, "measured": ["Measured at an unlisted temperature: a = 4.159 Å, b = 14.492 Å and c = 5.808 Å (Kim et al., Journal of the American Chemical Society, 2010; COD 4103705). The relaxed volume is 1.3% smaller. In the measured cell, the relaxed fractional coordinates put every atom within 0.03 Å of its measured place."], "notes_on_the_results": {"notes": ["Relaxed BaNiF₄: space group Cmc2_1, 12 atoms in the primitive cell, 14.39 Å³ per atom, 5.23 g/cm³", "Neighbours: Ba has 11 F at 2.60 to 3.29 Å [2 more F at 3.79 Å]. Ni has 6 F at 1.94 to 2.07 Å [NiF₆ octahedron, angles 81 to 97°]. F1 has 2 Ni at 2.07 Å (175° apart) and 3 Ba (1 at 2.81, 1 at 3.27 and 1 at 3.29 Å). F2 has 1 Ni at 1.96 Å and 3 Ba (1 at 2.64 and 2 at 2.67 Å). F3 has 1 Ni at 1.94 Å and 3 Ba (2 at 2.60 and 1 at 3.00 Å). F4 has 2 Ni at 1.96 and 2.01 Å (151° apart) and 2 Ba at 2.85 Å. The shortest Ba–Ni distance is 3.48 Å and Ni–Ni 3.85 Å.", "Formation energy: −3.595 eV per atom, from bcc Ba (space group Im-3m), fcc Ni (space group Fm-3m, antiferromagnetic in the lowest state that our search found in r²SCAN0, unlike the real metal) and F₂ molecules.", "Magnetism: antiferromagnetic, with no net moment. Spins are opposed in all of the Ni–Ni pairs at 3.85 Å and in all at 4.14 Å. The spins form alternating (112) layers, 2.3 Å apart. The pairs that F bridges at over 140° are Ni–F–Ni at 3.85 Å (151°) and 4.14 Å (175°), all opposed. The moments within atomic spheres, whose radii are about 0.4 of each atom's shortest bond and so grow with it, are Ni ±1.77, F2 ±0.03, F3 ±0.03 μB. r²SCAN searched the magnetic orders from nine collinear starts, and its best with opposed spins was then relaxed in r²SCAN0, as were parallel spins. In r²SCAN0 it lies 23 meV per Ni below them. In r²SCAN itself, the best order with opposed spins lies 49 meV per Ni below parallel spins.", "r²SCAN had relaxed the crystal to 14.46 Å³ per atom.", "Band gap (r²SCAN0): 8.23 eV, direct. That is in the zone of the magnetic cell, which is twice as large as the crystal's primitive cell and folds its bands. On this structure r²SCAN's gap is 3.26 eV, and direct."]}, "run_times": {"this_calculation": ["r²SCAN single point, 15 runs: from 9 s (12 atoms, 36 k-points, spin-polarised, light settings) to 59 s (12 atoms, 216 k-points, spin-polarised) on 4 vCPUs, summing to 5.1 min.", "r²SCAN single point, 3 runs (24 atoms, spin-polarised): from 9 s (18 k-points, light settings) to 25 s (120 k-points) on 16 vCPUs, summing to 52 s.", "r²SCAN relaxation (12 atoms, 48 k-points, spin-polarised, 6 steps): 25 s on 4 vCPUs (AMD EPYC).", "r²SCAN relaxation (24 atoms, 24 k-points, spin-polarised, 5 steps): 12 s on 16 vCPUs (Intel Xeon).", "r²SCAN0 single point, 2 runs (spin-polarised): 54 s (12 atoms, 36 k-points) and 90 s (24 atoms, 18 k-points) on 16 vCPUs (Intel Xeon).", "PBEsol+U single point, 2 runs (spin-polarised): 9 s (24 atoms, 8 k-points) and 9 s (12 atoms, 36 k-points) on 4 vCPUs (AMD EPYC).", "r²SCAN0 single point, 2 runs (spin-polarised): 2.4 min (12 atoms, 36 k-points) and 3.2 min (24 atoms, 18 k-points) on 16 vCPUs.", "r²SCAN0 relaxation, 2 runs (spin-polarised): 69 s (12 atoms, 36 k-points, 5 steps) and 1.9 min (24 atoms, 18 k-points, 4 steps) on 16 vCPUs (AMD EPYC).", "r²SCAN single point with band energies, 2 runs (24 atoms, 120 k-points, spin-polarised): 27 s (bands at 25 k-points) and 62 s (bands at 85 k-points) on 16 vCPUs (AMD EPYC).", "r²SCAN0 single point with band energies (24 atoms, 18 k-points, bands at 3 k-points, spin-polarised): 1.9 min on 16 vCPUs (Intel Xeon).", "Together these used 4.5 vCPU-hours."]}}